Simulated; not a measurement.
{"formula": "NbPdAs2", "space_group": "Pnma", "property": "Bader charges", "method": {"name": "r²SCAN, with Bader's analysis of the density", "program": "our DFT code", "known_error": "In our tests on over 100 crystals, our DFT code's and VASP's mean charges of an element differed by 0.01 e in the median, and by about 0.3 e at most, in perchlorates, where our DFT code's match a calculation with all the electrons."}, "notes": ["Sites are numbered by element in the order of the structure's list, and are given only where an element's atoms differ by 0.05 e or more.", "A Bader charge is not an oxidation state: in a salt it's usually smaller, and in an alloy it also counts how the atoms share the space.", "Our own script averages the atoms' charges, and gives any maximum of the density on a bond between two like atoms of a non-metal or metalloid to those atoms.", "Electrons between the atoms, as in an electride, count as an atom's unless the density has a maximum there."], "structure": {"cell": {"a": 5.855, "b": 3.55, "c": 12.906}, "sites": [["Nb", "4c", 0.0134, 0.25, 0.1699], ["Pd", "4c", 0.0261, 0.25, 0.4086], ["As", "4c", 0.1607, 0.25, 0.7014], ["As", "4c", 0.1749, 0.25, 0.9638]], "relaxed_in": "r²SCAN", "starting_structure": "a calculated one from the Alexandria database"}, "values": {"mean_charges_e": {"Nb": 1.3, "Pd": -0.21, "As": -0.55}, "charges_of_unlike_sites_e": {"As1": -0.67, "As2": -0.42}, "mean_basin_volumes_Å3": {"Nb": 13.7, "Pd": 16.6, "As": 18.4}}, "ground_state": {"method": "r²SCAN", "program": "our DFT code", "energy_above_hull_meV_per_atom": 0, "magnetic_order": "none"}, "run_times": {"this_property": ["Our DFT code, r²SCAN single point with Bader charges (16 atoms, 330 k-points): 22 s on 16 vCPUs (AMD EPYC)."]}}